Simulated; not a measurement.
{"formula": "BaTi2O5", "space_group": "Pnma", "property": "pair of antisites", "of": {"defect": "Ba and Ti on each other's sites", "ends_as": "another defect, in which an exchanged atom lies far from the site that it was given", "charge": 0}, "method": {"name": "r²SCAN supercell, relaxed in a fixed cell", "program": "dft", "known_error": "It wasn't checked against measurement; in seven tests a larger cell changed it by up to 0.34 eV, and may change it by more where the two atoms aren't neighbours or leave their sites."}, "notes": ["Two nearby atoms of unlike elements, from among Ba and Ti, were exchanged in a supercell of 96 atoms that repeats every 10.3 Å, and all atoms were relaxed in the fixed cell.", "Only the neutral defect was calculated, though in a crystal with a gap a charged one may cost less.", "An element's sites are numbered in the order in which the structure lists them.", "The remaining notes are on the crystal's structure and ground state.", "In a wide-gap oxide of Ti, V, Nb, Ta, Mo or W, the gap in r²SCAN is typically 0 to 15% below the measured edge of absorption, by our tests."], "caution": "Some of these results are doubtful; see the notes after them.", "values": {"energy_to_exchange_two_nearby_atoms_eV": 3.27}, "structure": {"cell": {"a": 10.304, "b": 3.919, "c": 10.913}, "sites": [["Ba", "4c", 0.05, 0.25, 0.177], ["Ti", "4c", 0.1468, 0.25, 0.5923], ["Ti", "4c", 0.2662, 0.25, 0.8974], ["O", "4c", 0.0996, 0.25, 0.9246], ["O", "4c", 0.1992, 0.25, 0.417], ["O", "4c", 0.2654, 0.25, 0.7201], ["O", "4c", 0.3258, 0.25, 0.0694], ["O", "4c", 0.4893, 0.25, 0.8508]], "relaxed_in": "r²SCAN", "starting_structure": "a calculated one from the Materials Project"}, "ground_state": {"method": "r²SCAN", "program": "dft", "energy_above_hull_meV_per_atom": 1, "magnetic_order": "none"}, "notes_on_the_results": {"notes": ["The cheapest pair is Ba–Ti1 (3.78 Å), whose exchange takes 3.27 eV.", "The exchanged Ti ends 1.5 Å and the exchanged Ba ends 0.9 Å from the site that it was given, so the energy is that of what the swap turns into, and not of a plain pair of antisites. The distances that shorten by 0.4 Å or more, to under 3.6 Å, are 1 O–Ti from 2.76 to 1.65 Å, 3 O–Ti from 2.75 to 1.96 Å, 1 Ba–Ti from 3.92 to 3.34 Å, 1 Ba–Ti from 4.13 to 3.53 Å, 1 Ba–Ti from 4.45 to 3.54 Å, 2 Ti–Ti from 3.89 to 3.08 Å and 13 more, which may include new bonds. Besides, 1 Ti, 1 Ba and 1 O move by 0.9 to 2.3 Å.", "The crystal's gap in r²SCAN is 3.30 eV, and the swap leaves no level deep in it, and no free electrons or holes. Its filled levels lie up to about 0.1 eV above the valence band.", "A learned potential (PET-OMat) gave DFT its first guess. It also pushed the atoms around this pair to look for other minima, and the lowest that it reached in that way led DFT to a higher form. Also relaxed: Ba–Ti1 (3.78 Å) from a pushed guess, 0.52 eV higher. Further pairs were relaxed only with that potential, which puts Ba–Ti2 (3.89 Å), Ba–Ti2 (3.78 Å), Ba–Ti1 (3.80 Å) and Ba–Ti2 (3.63 Å) higher, though it can misrank them."]}, "run_times": {"this_property": ["The learned potential PET-OMat, relaxations of a supercell with an antisite pair (96 atoms, 5 defect positions): 2.0 min on 16 vCPUs (Intel Xeon).", "r²SCAN relaxation in a fixed cell, 3 runs (96 atoms, 4 k-points, 6 steps): 37 to 42 s each on 16 vCPUs (AMD EPYC), summing to 2.0 min.", "r²SCAN single point, 6 runs: from 13 s (32 atoms, 81 k-points) to 1.9 min (96 atoms, 3×3×3 k-mesh) on 16 vCPUs (AMD EPYC), summing to 5.0 min.", "r²SCAN single point (32 atoms, 12 k-points): 16 s on 4 vCPUs (AMD EPYC).", "Together these used 2.4 vCPU-hours.", "Its runs, timed or not, include those on the perfect crystal."]}}